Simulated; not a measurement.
{"formula": "Sb2Te2S", "space_group": "R-3m", "property": "surface energy and band edges", "of": {"face": "(0 1 -1 11)", "termination": "Te, with Sb at 0.66 Å beneath it as cut"}, "method": {"name": "r²SCAN+rVV10 on a slab, with HSE06 for the band edges that are marked so", "program": "dft", "known_error": "In our tests on ten faces, ionisation energies were on average 0.4 eV off in HSE06 and 0.8 in r²SCAN, and up to 1.1 and 1.7 too low (MgO), and seven faces' affinities 0.3 and 0.4 eV off on average, and up to 0.9 and 1.2; the surface energy is untested."}, "notes": ["Layers, chains or molecules can stay where the learned potential left them, with forces under the limit, so the outer atoms' moves are unsure.", "The cut isn't flat, but goes round some atoms.", "The cut breaks 2.9 Sb–S (2.92 Å) and 2.9 Sb–Te (2.97 Å) bonds per nm², for the two new faces together.", "The slab is bare and stoichiometric. A learned potential (PET-OMat) chose its cut and starting positions, from which r²SCAN+rVV10 relaxed it, with its middle held. A reconstruction may have been missed.", "The remaining notes are on the crystal's structure and ground state.", "Without spin–orbit coupling, a narrow gap in r²SCAN+rVV10 of a compound of Sb, Te, Hg or Tl can be too wide as well as too narrow.", "With spin–orbit coupling a gap in r²SCAN+rVV10 is usually too narrow, so it needn't be nearer the real one than the gap without."], "caution": "Some of these results are doubtful; see the notes after them.", "values": {"surface_energy_J_per_m2": 0.3, "ionisation_energy_eV": 4.53, "electron_affinity_eV": 4.25, "ionisation_energy_hse06_eV": 4.61, "electron_affinity_hse06_eV": 4.16, "gap_at_face_eV": 0.28, "tensile_surface_stress_averaged_over_directions_N_per_m": 0.0, "outer_atoms_move_out_from_slab_middle_A": {"Te": -0.03}}, "structure": {"cell": {"a": 4.156, "c": 30.055}, "sites": [["Sb", "6c", 0, 0, 0.3887], ["Te", "6c", 0, 0, 0.2199], ["S", "3a", 0, 0, 0]], "relaxed_in": "r²SCAN+rVV10", "starting_structure": "a calculated one from the Alexandria database", "slab": {"atoms": 45, "thickness_A": 19.6, "surface_cell": {"a": 4.16, "b": 16.7, "gamma": 82.9}}}, "ground_state": {"method": "r²SCAN+rVV10", "program": "dft", "energy_above_hull_meV_per_atom": 2, "magnetic_order": "none"}, "notes_on_the_results": {"notes": ["The values leave out spin–orbit coupling, which takes the crystal's gap from 0.28 to 0.00 eV, and can move both band edges. If it inverts the bands, the real face may have states that cross the gap."]}, "run_times": {"this_property": ["The learned potential PET-OMat, first guess at the structure, which DFT may not use (5 atoms): 7 s on 4 vCPUs (Intel Xeon).", "The learned potential PET-OMat, screening and relaxations of candidate slabs, 2 runs (at most 128 atoms): 36 s (1 face) and 1.9 min (14 faces) on 16 vCPUs (AMD EPYC).", "r²SCAN+rVV10 relaxation in a fixed cell (10 atoms, 36 k-points, cell with vacuum, 4 steps): 11 s on 4 vCPUs (AMD EPYC).", "r²SCAN+rVV10 relaxation in a fixed cell, 3 runs (cell with vacuum): from 7 s (15 atoms, 36 k-points, 2 steps) to 75 s (45 atoms, 12 k-points, 6 steps) on 16 vCPUs (AMD EPYC), summing to 2.2 min.", "r²SCAN+rVV10 single point, 6 runs: from 8 s (10 atoms, 16 k-points, cell with vacuum) to 33 s (30 atoms, 4 k-points, cell with vacuum) on 4 vCPUs (AMD EPYC), summing to 94 s.", "r²SCAN+rVV10 single point, 2 runs (14 k-points, cell with vacuum): 21 s (30 atoms) and 38 s (45 atoms) on 16 vCPUs (AMD EPYC).", "r²SCAN+rVV10 single point with band energies, 2 runs (cell with vacuum): 7 s (15 atoms, 49 k-points, bands at 16 k-points) and 73 s (45 atoms, 14 k-points, bands at 24 k-points) on 16 vCPUs (AMD EPYC).", "r²SCAN+rVV10 single point with band energies, 2 runs (5 atoms, bands at 1 k-point): 5 s (100 k-points) and 5 s (121 k-points) on 4 vCPUs (AMD EPYC).", "HSE06 single point with band energies, 2 runs (5 atoms, 100 k-points): 11 s (bands at 4 k-points) and 13 s (bands at 3 k-points) on 16 vCPUs (AMD EPYC).", "HSE06 single point, 2 runs (cell with vacuum): 23 s (10 atoms, 16 k-points) and 16 min (30 atoms, 4 k-points) on 16 vCPUs (AMD EPYC).", "Together these used 6.5 vCPU-hours.", "These runs were for 2 cuts of its faces together."]}}